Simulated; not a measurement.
{"material": "amorphous P₀.₇Y₀.₃O₂.₂ on GaN", "family": "amorphous insulators on GaN and silicon carbide", "design": {"channel": "GaN", "host": "P", "guest": "Y", "share": 0.3, "nitrogen": 0}, "what": "one periodic stack of amorphous P₀.₇Y₀.₃O₂.₂ and GaN(0001), with two interfaces", "formula": "Ga120Y11H18N120O88P25", "method": "Quenched from the melt with the learned potential PET-MAD, and partly relaxed in r²SCAN with the channel's inner planes held. The barriers use this stack's line-up, HSE06 edges for the channel, and dielectric-dependent PBE0 edges for the vibrating glass. The channel is two mirrored halves, whose backs are capped with hydrogen and face each other across a gap.", "check_against_measurements": {"summary": "Barriers for holes were compared with 18 photoemission values from three groups, mostly of simple oxides on GaN. A change of insulator within one group's values was 0.63 eV off, against 1.03 eV for predicting no change, but among the metal oxides alone it was hardly better than predicting no change. Barriers for electrons failed the same check (1.6 eV off, no better than no change), and oxynitrides, the interface's own dipole and the other properties are unchecked.", "properties": {"barrier for holes": {"bar": "missed, with an error in a change of 0.63 eV, where 0.5 was allowed and predicting no change gives 1.03", "least_change_taken_as_resolved": "0.65 eV"}}, "failed": {"barrier for electrons": "an error in a change of 1.63 eV, against a bar of 0.50 and 1.60 for predicting no change"}}, "known_limit": "Against 12 measured cases on GaN and SiC, ten of this method's conduction edges were within about 0.8 eV, as often high as low. MgO's was about 3 eV too low, and that of an oxide of Al and Ti 1.5 eV too high. So a change in the barrier for electrons between insulators was no better than predicting none.", "caveats": ["By our own rule, a cell is partly crystallised if its cations' strongest Bragg peak is over half a perfect crystal's. Glassy ones have 0.15 to 0.4 of it, and some lie between.", "The hybrid's gaps of these glasses can miss those of real films by about 2 eV either way. Silica's is 9.9 eV against a measured 8.9 (Afanas'ev and Stesmans, 2000), and MgO's barriers on GaN are 2.3 eV for holes and 0.1 for electrons, against a measured 1.2 and 2.8 (Supardan and colleagues, 2019)."], "quench_ps": 13.8, "partly_crystallised": false, "strongest_bragg_peak_of_the_cations": 0.245, "barriers_ev": {"electrons": 4.178, "holes": 1.776}, "r2scan_gap_at_one_k_point_ev": 1.469, "largest_force_left_ev_angstrom": 0.089, "structure_from_learned_potential": {"lattice_angstrom": [[9.567, 5.524, 0.0], [-9.567, 5.524, 0.0], [0.0, 0.0, 48.086]], "sites_fractional": [["Ga", 0.0048, 0.5013, 0.5863], ["Ga", 0.1622, 0.8262, 0.583], ["Ga", 0.9993, 0.9976, 0.5838], ["Ga", 0.1642, 0.3316, 0.5813], ["Ga", 0.3344, 0.659, 0.5831], ["Ga", 0.3363, 0.1638, 0.5839], ["Ga", 0.4951, 0.493, 0.5802], ["Ga", 0.6655, 0.8284, 0.5829], ["Ga", 0.4999, 0.9965, 0.5801], ["Ga", 0.6673, 0.3285, 0.5819], ["Ga", 0.8305, 0.6672, 0.5827], ["Ga", 0.832, 0.1656, 0.5832], ["N", 0.1693, 0.663, 0.5706], ["N", 0.3282, 0.9939, 0.5699], ["N", 0.1683, 0.164, 0.5714], ["N", 0.3303, 0.4952, 0.5677], ["N", 0.499, 0.8281, 0.5704], ["N", 0.5004, 0.3282, 0.5692], ["N", 0.6624, 0.6612, 0.569], ["N", 0.8329, 0.9965, 0.5706], ["N", 0.667, 0.1637, 0.5682], ["N", 0.8363, 0.5002, 0.5723], ["N", 0.9979, 0.8323, 0.5698], ["N", 0.0, 0.336, 0.5699], ["Ga", 0.1668, 0.6655, 0.5298], ["Ga", 0.3319, 0.9991, 0.5293], ["Ga", 0.1672, 0.1662, 0.5298], ["Ga", 0.3327, 0.4997, 0.5283], ["Ga", 0.4997, 0.8319, 0.5293], ["Ga", 0.4998, 0.3322, 0.5289], ["Ga", 0.6662, 0.6662, 0.5289], ["Ga", 0.8335, 0.9998, 0.5298], ["Ga", 0.6675, 0.1667, 0.5286], ["Ga", 0.8346, 0.5002, 0.5302], ["Ga", 0.9999, 0.8337, 0.5294], ["Ga", 0.9999, 0.3345, 0.5296], ["N", 0.0, 0.5, 0.5162], ["N", 0.1667, 0.8333, 0.5162], ["N", 0.0, 0.0, 0.5162], ["N", 0.1667, 0.3333, 0.5162], ["N", 0.3333, 0.6667, 0.5162], ["N", 0.3333, 0.1667, 0.5162], ["N", 0.5, 0.5, 0.5162], ["N", 0.6667, 0.8333, 0.5162], ["N", 0.5, 0.0, 0.5162], ["N", 0.6667, 0.3333, 0.5162], ["N", 0.8333, 0.6667, 0.5162], ["N", 0.8333, 0.1667, 0.5162], ["Ga", 0.0, 0.5, 0.4755], ["Ga", 0.1667, 0.8333, 0.4755], ["Ga", 0.0, 0.0, 0.4755], ["Ga", 0.1667, 0.3333, 0.4755], ["Ga", 0.3333, 0.6667, 0.4755], ["Ga", 0.3333, 0.1667, 0.4755], ["Ga", 0.5, 0.5, 0.4755], ["Ga", 0.6667, 0.8333, 0.4755], ["Ga", 0.5, 0.0, 0.4755], ["Ga", 0.6667, 0.3333, 0.4755], ["Ga", 0.8333, 0.6667, 0.4755], ["Ga", 0.8333, 0.1667, 0.4755], ["N", 0.1667, 0.6667, 0.4622], ["N", 0.3333, 1.0, 0.4622], ["N", 0.1667, 0.1667, 0.4622], ["N", 0.3333, 0.5, 0.4622], ["N", 0.5, 0.8333, 0.4622], ["N", 0.5, 0.3333, 0.4622], ["N", 0.6667, 0.6667, 0.4622], ["N", 0.8333, 1.0, 0.4622], ["N", 0.6667, 0.1667, 0.4622], ["N", 0.8333, 0.5, 0.4622], ["N", 0.0, 0.8333, 0.4622], ["N", 1.0, 0.3333, 0.4622], ["Ga", 0.1667, 0.6667, 0.4215], ["Ga", 0.3333, 1.0, 0.4215], ["Ga", 0.1667, 0.1667, 0.4215], ["Ga", 0.3333, 0.5, 0.4215], ["Ga", 0.5, 0.8333, 0.4215], ["Ga", 0.5, 0.3333, 0.4215], ["Ga", 0.6667, 0.6667, 0.4215], ["Ga", 0.8333, 1.0, 0.4215], ["Ga", 0.6667, 0.1667, 0.4215], ["Ga", 0.8333, 0.5, 0.4215], ["Ga", 0.0, 0.8333, 0.4215], ["Ga", 1.0, 0.3333, 0.4215], ["N", 0.0, 0.5, 0.4081], ["N", 0.1667, 0.8333, 0.4081], ["N", 0.0, 0.0, 0.4081], ["N", 0.1667, 0.3333, 0.4081], ["N", 0.3333, 0.6667, 0.4081], ["N", 0.3333, 0.1667, 0.4081], ["N", 0.5, 0.5, 0.4081], ["N", 0.6667, 0.8333, 0.4081], ["N", 0.5, 0.0, 0.4081], ["N", 0.6667, 0.3333, 0.4081], ["N", 0.8333, 0.6667, 0.4081], ["N", 0.8333, 0.1667, 0.4081], ["Ga", 0.0, 0.5, 0.3674], ["Ga", 0.1667, 0.8333, 0.3674], ["Ga", 0.0, 0.0, 0.3674], ["Ga", 0.1667, 0.3333, 0.3674], ["Ga", 0.3333, 0.6667, 0.3674], ["Ga", 0.3333, 0.1667, 0.3674], ["Ga", 0.5, 0.5, 0.3674], ["Ga", 0.6667, 0.8333, 0.3674], ["Ga", 0.5, 0.0, 0.3674], ["Ga", 0.6667, 0.3333, 0.3674], ["Ga", 0.8333, 0.6667, 0.3674], ["Ga", 0.8333, 0.1667, 0.3674], ["N", 0.1667, 0.6667, 0.3541], ["N", 0.3333, 1.0, 0.3541], ["N", 0.1667, 0.1667, 0.3541], ["N", 0.3333, 0.5, 0.3541], ["N", 0.5, 0.8333, 0.3541], ["N", 0.5, 0.3333, 0.3541], ["N", 0.6667, 0.6667, 0.3541], ["N", 0.8333, 1.0, 0.3541], ["N", 0.6667, 0.1667, 0.3541], ["N", 0.8333, 0.5, 0.3541], ["N", 0.0, 0.8333, 0.3541], ["N", 1.0, 0.3333, 0.3541], ["H", 0.3333, 1.0, 0.3329], ["H", 0.1667, 0.1667, 0.3329], ["H", 0.3333, 0.5, 0.3329], ["H", 0.5, 0.8333, 0.3329], ["H", 0.6667, 0.6667, 0.3329], ["H", 0.6667, 0.1667, 0.3329], ["H", 0.8333, 0.5, 0.3329], ["H", 0.0, 0.8333, 0.3329], ["H", 1.0, 0.3333, 0.3329], ["Ga", 0.0105, 0.5108, 0.0009], ["Ga", 0.1731, 0.839, 0.0003], ["Ga", 0.0061, 0.0074, 0.0], ["Ga", 0.1756, 0.3345, 0.999], ["Ga", 0.3389, 0.6712, 0.0022], ["Ga", 0.3315, 0.1672, 0.0014], ["Ga", 0.5084, 0.5082, 0.0005], ["Ga", 0.6744, 0.8468, 0.9983], ["Ga", 0.5059, 0.0085, 0.0006], ["Ga", 0.6708, 0.3428, 0.9996], ["Ga", 0.844, 0.6782, 0.998], ["Ga", 0.8409, 0.1766, 0.0023], ["N", 0.173, 0.673, 0.0151], ["N", 0.34, 0.0044, 0.0135], ["N", 0.1691, 0.1713, 0.0154], ["N", 0.3392, 0.5034, 0.0129], ["N", 0.5064, 0.8404, 0.0128], ["N", 0.5013, 0.3362, 0.0128], ["N", 0.6758, 0.6798, 0.0121], ["N", 0.8387, 0.007, 0.0134], ["N", 0.6717, 0.177, 0.0139], ["N", 0.84, 0.5064, 0.0127], ["N", 0.0095, 0.8433, 0.0133], ["N", 0.0108, 0.3424, 0.0122], ["Ga", 0.1671, 0.6676, 0.0548], ["Ga", 0.3339, 0.0001, 0.0541], ["Ga", 0.1664, 0.1669, 0.0547], ["Ga", 0.3338, 0.4995, 0.0538], ["Ga", 0.5016, 0.8346, 0.0539], ["Ga", 0.5001, 0.3334, 0.0538], ["Ga", 0.6689, 0.6693, 0.0532], ["Ga", 0.8341, 0.0, 0.054], ["Ga", 0.6669, 0.1684, 0.0542], ["Ga", 0.8342, 0.501, 0.0535], ["Ga", 0.0013, 0.8347, 0.0536], ["Ga", 0.0024, 0.335, 0.0537], ["N", 0.0, 0.5, 0.0673], ["N", 0.1667, 0.8333, 0.0673], ["N", 0.0, 0.0, 0.0673], ["N", 0.1667, 0.3333, 0.0673], ["N", 0.3333, 0.6667, 0.0673], ["N", 0.3333, 0.1667, 0.0673], ["N", 0.5, 0.5, 0.0673], ["N", 0.6667, 0.8333, 0.0673], ["N", 0.5, 0.0, 0.0673], ["N", 0.6667, 0.3333, 0.0673], ["N", 0.8333, 0.6667, 0.0673], ["N", 0.8333, 0.1667, 0.0673], ["Ga", 0.0, 0.5, 0.108], ["Ga", 0.1667, 0.8333, 0.108], ["Ga", 0.0, 0.0, 0.108], ["Ga", 0.1667, 0.3333, 0.108], ["Ga", 0.3333, 0.6667, 0.108], ["Ga", 0.3333, 0.1667, 0.108], ["Ga", 0.5, 0.5, 0.108], ["Ga", 0.6667, 0.8333, 0.108], ["Ga", 0.5, 0.0, 0.108], ["Ga", 0.6667, 0.3333, 0.108], ["Ga", 0.8333, 0.6667, 0.108], ["Ga", 0.8333, 0.1667, 0.108], ["N", 0.1667, 0.6667, 0.1213], ["N", 0.3333, 1.0, 0.1213], ["N", 0.1667, 0.1667, 0.1213], ["N", 0.3333, 0.5, 0.1213], ["N", 0.5, 0.8333, 0.1213], ["N", 0.5, 0.3333, 0.1213], ["N", 0.6667, 0.6667, 0.1213], ["N", 0.8333, 1.0, 0.1213], ["N", 0.6667, 0.1667, 0.1213], ["N", 0.8333, 0.5, 0.1213], ["N", 0.0, 0.8333, 0.1213], ["N", 1.0, 0.3333, 0.1213], ["Ga", 0.1667, 0.6667, 0.162], ["Ga", 0.3333, 1.0, 0.162], ["Ga", 0.1667, 0.1667, 0.162], ["Ga", 0.3333, 0.5, 0.162], ["Ga", 0.5, 0.8333, 0.162], ["Ga", 0.5, 0.3333, 0.162], ["Ga", 0.6667, 0.6667, 0.162], ["Ga", 0.8333, 1.0, 0.162], ["Ga", 0.6667, 0.1667, 0.162], ["Ga", 0.8333, 0.5, 0.162], ["Ga", 0.0, 0.8333, 0.162], ["Ga", 1.0, 0.3333, 0.162], ["N", 0.0, 0.5, 0.1753], ["N", 0.1667, 0.8333, 0.1753], ["N", 0.0, 0.0, 0.1753], ["N", 0.1667, 0.3333, 0.1753], ["N", 0.3333, 0.6667, 0.1753], ["N", 0.3333, 0.1667, 0.1753], ["N", 0.5, 0.5, 0.1753], ["N", 0.6667, 0.8333, 0.1753], ["N", 0.5, 0.0, 0.1753], ["N", 0.6667, 0.3333, 0.1753], ["N", 0.8333, 0.6667, 0.1753], ["N", 0.8333, 0.1667, 0.1753], ["Ga", 0.0, 0.5, 0.216], ["Ga", 0.1667, 0.8333, 0.216], ["Ga", 0.0, 0.0, 0.216], ["Ga", 0.1667, 0.3333, 0.216], ["Ga", 0.3333, 0.6667, 0.216], ["Ga", 0.3333, 0.1667, 0.216], ["Ga", 0.5, 0.5, 0.216], ["Ga", 0.6667, 0.8333, 0.216], ["Ga", 0.5, 0.0, 0.216], ["Ga", 0.6667, 0.3333, 0.216], ["Ga", 0.8333, 0.6667, 0.216], ["Ga", 0.8333, 0.1667, 0.216], ["N", 0.1667, 0.6667, 0.2294], ["N", 0.3333, 1.0, 0.2294], ["N", 0.1667, 0.1667, 0.2294], ["N", 0.3333, 0.5, 0.2294], ["N", 0.5, 0.8333, 0.2294], ["N", 0.5, 0.3333, 0.2294], ["N", 0.6667, 0.6667, 0.2294], ["N", 0.8333, 1.0, 0.2294], ["N", 0.6667, 0.1667, 0.2294], ["N", 0.8333, 0.5, 0.2294], ["N", 0.0, 0.8333, 0.2294], ["N", 1.0, 0.3333, 0.2294], ["H", 0.3333, 1.0, 0.2506], ["H", 0.1667, 0.1667, 0.2506], ["H", 0.3333, 0.5, 0.2506], ["H", 0.5, 0.8333, 0.2506], ["H", 0.6667, 0.6667, 0.2506], ["H", 0.6667, 0.1667, 0.2506], ["H", 0.8333, 0.5, 0.2506], ["H", 0.0, 0.8333, 0.2506], ["H", 1.0, 0.3333, 0.2506], ["O", 0.6734, 0.7478, 0.7652], ["O", 0.8011, 0.6846, 0.62], ["Y", 0.372, 0.2145, 0.8938], ["O", 0.5448, 0.5268, 0.9631], ["O", 0.0791, 0.9409, 0.6696], ["Y", 0.9026, 0.5956, 0.8111], ["P", 0.0444, 0.2634, 0.7426], ["O", 0.0549, 0.5489, 0.9614], ["O", 0.3611, 0.2127, 0.759], ["O", 0.8462, 0.6614, 0.7703], ["Y", 0.8778, 0.5562, 0.9337], ["O", 0.6921, 0.3538, 0.7438], ["O", 0.9602, 0.5911, 0.8903], ["O", 0.9338, 0.1806, 0.7219], ["P", 0.6495, 0.1386, 0.6785], ["Y", 0.7224, 0.0317, 0.8334], ["P", 0.3971, 0.9921, 0.8412], ["P", 0.7202, 0.7306, 0.6386], ["O", 0.0163, 0.0447, 0.962], ["O", 0.4391, 0.45, 0.6169], ["O", 0.3288, 0.4567, 0.6614], ["O", 0.6756, 0.5214, 0.9203], ["O", 0.8138, 0.7144, 0.8303], ["O", 0.1971, 0.2997, 0.9617], ["O", 0.14, 0.6449, 0.7227], ["O", 0.1041, 0.7213, 0.7874], ["P", 0.0698, 0.6699, 0.6428], ["O", 0.121, 0.6758, 0.836], ["Y", 0.4734, 0.6532, 0.791], ["O", 0.43, 0.8652, 0.7122], ["O", 0.3725, 0.1477, 0.6223], ["O", 0.326, 0.7223, 0.8049], ["O", 0.9423, 0.6452, 0.6595], ["O", 0.8508, 0.3807, 0.7923], ["P", 0.1574, 0.5306, 0.7109], ["O", 0.0164, 0.0069, 0.6227], ["O", 0.8089, 0.9134, 0.8573], ["O", 0.8157, 0.1795, 0.9641], ["O", 0.1063, 0.7782, 0.619], ["O", 0.664, 0.0111, 0.6751], ["O", 0.5693, 0.7381, 0.7069], ["P", 0.2107, 0.7545, 0.8101], ["O", 0.2796, 0.9177, 0.8171], ["Y", 0.5902, 0.217, 0.7802], ["P", 0.3276, 0.4758, 0.6307], ["P", 0.1651, 0.1518, 0.9512], ["O", 0.6654, 0.9885, 0.7342], ["O", 0.1982, 0.0303, 0.7237], ["O", 0.8184, 0.3378, 0.9007], ["O", 0.9226, 0.228, 0.8215], ["O", 0.8314, 0.4354, 0.8494], ["Y", 0.0476, 0.7584, 0.6987], ["O", 0.515, 0.3447, 0.7975], ["O", 0.3952, 0.8758, 0.8587], ["O", 0.9761, 0.0999, 0.6683], ["Y", 0.7941, 0.9544, 0.7042], ["O", 0.449, 0.3118, 0.9341], ["O", 0.8701, 0.5581, 0.7145], ["O", 0.6613, 0.5638, 0.7333], ["O", 0.3753, 0.5918, 0.876], ["P", 0.3696, 0.3148, 0.7874], ["O", 0.2661, 0.1106, 0.9658], ["O", 0.3576, 0.0835, 0.8574], ["O", 0.7385, 0.1267, 0.7863], ["O", 0.7828, 0.2722, 0.6749], ["P", 0.5396, 0.0033, 0.7293], ["O", 0.319, 0.6604, 0.9637], ["P", 0.729, 0.7732, 0.8431], ["P", 0.2595, 0.1767, 0.7332], ["O", 0.4416, 0.4059, 0.8722], ["O", 0.8578, 0.8125, 0.7279], ["O", 0.3223, 0.6002, 0.704], ["O", 0.9939, 0.2815, 0.7716], ["O", 0.3223, 0.2938, 0.7122], ["O", 0.4154, 0.7086, 0.7504], ["O", 0.2481, 0.2273, 0.8048], ["P", 0.4417, 0.7314, 0.7204], ["O", 0.8512, 0.1904, 0.6194], ["O", 0.1339, 0.1951, 0.7483], ["O", 0.7122, 0.1268, 0.8709], ["O", 0.43, 0.5295, 0.8292], ["O", 0.1786, 0.1458, 0.92], ["O", 0.5337, 0.0717, 0.8239], ["P", 0.9169, 0.453, 0.875], ["O", 0.7024, 0.0805, 0.9202], ["O", 0.8884, 0.6972, 0.9622], ["O", 0.6344, 0.2886, 0.6198], ["O", 0.0324, 0.5261, 0.6263], ["P", 0.7676, 0.7055, 0.7512], ["O", 0.557, 0.1814, 0.902], ["Y", 0.9753, 0.3011, 0.6516], ["O", 0.2076, 0.8135, 0.9633], ["P", 0.5799, 0.4369, 0.9439], ["O", 0.1776, 0.3572, 0.6205], ["O", 0.6216, 0.6585, 0.8641], ["O", 0.6558, 0.8004, 0.6211], ["P", 0.877, 0.2577, 0.7943], ["O", 0.3815, 0.4433, 0.7729], ["O", 0.6238, 0.6238, 0.6587], ["P", 0.6889, 0.1804, 0.8975], ["Y", 0.2276, 0.6611, 0.876], ["O", 0.1436, 0.4208, 0.7345], ["O", 0.6756, 0.3885, 0.9611], ["O", 0.0784, 0.4487, 0.6865], ["P", 0.5092, 0.1503, 0.6293], ["O", 0.5249, 0.1391, 0.6614], ["O", 0.8302, 0.8543, 0.6589], ["O", 0.6855, 0.9146, 0.9601], ["O", 0.5082, 0.02, 0.6181], ["P", 0.9909, 0.984, 0.6538], ["P", 0.6859, 0.0496, 0.9526], ["P", 0.7193, 0.4603, 0.7213], ["O", 0.4732, 0.0273, 0.7538], ["P", 0.4587, 0.5394, 0.8599], ["O", 0.6417, 0.802, 0.8209], ["P", 0.2012, 0.6803, 0.9519], ["Y", 0.4889, 0.4941, 0.6934], ["O", 0.622, 0.4013, 0.6964], ["O", 0.0454, 0.4393, 0.8719], ["O", 0.5479, 0.0385, 0.9621], ["O", 0.3441, 0.6165, 0.6207], ["O", 0.5758, 0.1249, 0.7079], ["O", 0.1872, 0.7226, 0.664], ["O", 0.203, 0.6842, 0.9207]]}, "structure_after_r2scan": {"lattice_angstrom": [[9.567, 5.524, 0.0], [-9.567, 5.524, 0.0], [0.0, 0.0, 48.086]], "sites_fractional": [["Ga", 0.0015, 0.4985, 0.5864], ["Ga", 0.1587, 0.8231, 0.5837], ["Ga", 0.9969, 0.9957, 0.5847], ["Ga", 0.1612, 0.3296, 0.5816], ["Ga", 0.332, 0.6573, 0.5835], ["Ga", 0.3337, 0.1617, 0.5843], ["Ga", 0.4919, 0.4911, 0.5807], ["Ga", 0.663, 0.8266, 0.5831], ["Ga", 0.4974, 0.9946, 0.5802], ["Ga", 0.6645, 0.3264, 0.5825], ["Ga", 0.8271, 0.6653, 0.5832], ["Ga", 0.8292, 0.163, 0.5836], ["N", 0.1668, 0.661, 0.5708], ["N", 0.3251, 0.9915, 0.5701], ["N", 0.1658, 0.162, 0.5717], ["N", 0.3277, 0.4936, 0.5678], ["N", 0.4967, 0.8264, 0.5704], ["N", 0.498, 0.3267, 0.5695], ["N", 0.6594, 0.6593, 0.5691], ["N", 0.8311, 0.9944, 0.5708], ["N", 0.6646, 0.1623, 0.5684], ["N", 0.8331, 0.4983, 0.5725], ["N", 0.9954, 0.8304, 0.5703], ["N", 0.9971, 0.3337, 0.57], ["Ga", 0.1666, 0.6654, 0.53], ["Ga", 0.3314, 0.9988, 0.5295], ["Ga", 0.1668, 0.1659, 0.53], ["Ga", 0.3325, 0.4996, 0.5284], ["Ga", 0.4995, 0.8317, 0.5294], ["Ga", 0.4997, 0.3322, 0.5292], ["Ga", 0.6658, 0.6659, 0.529], ["Ga", 0.8334, 0.9996, 0.53], ["Ga", 0.6673, 0.1666, 0.5288], ["Ga", 0.8341, 0.4999, 0.5304], ["Ga", 0.9996, 0.8335, 0.5298], ["Ga", 0.9995, 0.3343, 0.5297], ["N", 0.0, 0.5, 0.5162], ["N", 0.1667, 0.8333, 0.5162], ["N", 0.0, 0.0, 0.5162], ["N", 0.1667, 0.3333, 0.5162], ["N", 0.3333, 0.6667, 0.5162], ["N", 0.3333, 0.1667, 0.5162], ["N", 0.5, 0.5, 0.5162], ["N", 0.6667, 0.8333, 0.5162], ["N", 0.5, 0.0, 0.5162], ["N", 0.6667, 0.3333, 0.5162], ["N", 0.8333, 0.6667, 0.5162], ["N", 0.8333, 0.1667, 0.5162], ["Ga", 0.0, 0.5, 0.4755], ["Ga", 0.1667, 0.8333, 0.4755], ["Ga", 0.0, 0.0, 0.4755], ["Ga", 0.1667, 0.3333, 0.4755], ["Ga", 0.3333, 0.6667, 0.4755], ["Ga", 0.3333, 0.1667, 0.4755], ["Ga", 0.5, 0.5, 0.4755], ["Ga", 0.6667, 0.8333, 0.4755], ["Ga", 0.5, 0.0, 0.4755], ["Ga", 0.6667, 0.3333, 0.4755], ["Ga", 0.8333, 0.6667, 0.4755], ["Ga", 0.8333, 0.1667, 0.4755], ["N", 0.1667, 0.6667, 0.4622], ["N", 0.3333, 1.0, 0.4622], ["N", 0.1667, 0.1667, 0.4622], ["N", 0.3333, 0.5, 0.4622], ["N", 0.5, 0.8333, 0.4622], ["N", 0.5, 0.3333, 0.4622], ["N", 0.6667, 0.6667, 0.4622], ["N", 0.8333, 1.0, 0.4622], ["N", 0.6667, 0.1667, 0.4622], ["N", 0.8333, 0.5, 0.4622], ["N", 0.0, 0.8333, 0.4622], ["N", 1.0, 0.3333, 0.4622], ["Ga", 0.1667, 0.6667, 0.4215], ["Ga", 0.3333, 1.0, 0.4215], ["Ga", 0.1667, 0.1667, 0.4215], ["Ga", 0.3333, 0.5, 0.4215], ["Ga", 0.5, 0.8333, 0.4215], ["Ga", 0.5, 0.3333, 0.4215], ["Ga", 0.6667, 0.6667, 0.4215], ["Ga", 0.8333, 1.0, 0.4215], ["Ga", 0.6667, 0.1667, 0.4215], ["Ga", 0.8333, 0.5, 0.4215], ["Ga", 0.0, 0.8333, 0.4215], ["Ga", 1.0, 0.3333, 0.4215], ["N", 0.0, 0.5, 0.4081], ["N", 0.1667, 0.8333, 0.4081], ["N", 0.0, 0.0, 0.4081], ["N", 0.1667, 0.3333, 0.4081], ["N", 0.3333, 0.6667, 0.4081], ["N", 0.3333, 0.1667, 0.4081], ["N", 0.5, 0.5, 0.4081], ["N", 0.6667, 0.8333, 0.4081], ["N", 0.5, 0.0, 0.4081], ["N", 0.6667, 0.3333, 0.4081], ["N", 0.8333, 0.6667, 0.4081], ["N", 0.8333, 0.1667, 0.4081], ["Ga", 0.0, 0.5, 0.3674], ["Ga", 0.1667, 0.8333, 0.3674], ["Ga", 0.0, 0.0, 0.3674], ["Ga", 0.1667, 0.3333, 0.3674], ["Ga", 0.3333, 0.6667, 0.3674], ["Ga", 0.3333, 0.1667, 0.3674], ["Ga", 0.5, 0.5, 0.3674], ["Ga", 0.6667, 0.8333, 0.3674], ["Ga", 0.5, 0.0, 0.3674], ["Ga", 0.6667, 0.3333, 0.3674], ["Ga", 0.8333, 0.6667, 0.3674], ["Ga", 0.8333, 0.1667, 0.3674], ["N", 0.1667, 0.6667, 0.3541], ["N", 0.3333, 1.0, 0.3541], ["N", 0.1667, 0.1667, 0.3541], ["N", 0.3333, 0.5, 0.3541], ["N", 0.5, 0.8333, 0.3541], ["N", 0.5, 0.3333, 0.3541], ["N", 0.6667, 0.6667, 0.3541], ["N", 0.8333, 1.0, 0.3541], ["N", 0.6667, 0.1667, 0.3541], ["N", 0.8333, 0.5, 0.3541], ["N", 0.0, 0.8333, 0.3541], ["N", 1.0, 0.3333, 0.3541], ["H", 0.3333, 1.0, 0.3329], ["H", 0.1667, 0.1667, 0.3329], ["H", 0.3333, 0.5, 0.3329], ["H", 0.5, 0.8333, 0.3329], ["H", 0.6667, 0.6667, 0.3329], ["H", 0.6667, 0.1667, 0.3329], ["H", 0.8333, 0.5, 0.3329], ["H", 0.0, 0.8333, 0.3329], ["H", 1.0, 0.3333, 0.3329], ["Ga", 0.0066, 0.5086, 0.0012], ["Ga", 0.1706, 0.8375, 0.0004], ["Ga", 0.0036, 0.0059, 0.0002], ["Ga", 0.173, 0.333, 0.9991], ["Ga", 0.3355, 0.6695, 0.0018], ["Ga", 0.329, 0.1658, 0.0014], ["Ga", 0.5059, 0.5065, 0.0003], ["Ga", 0.6717, 0.8453, 0.9982], ["Ga", 0.5037, 0.0074, 0.0008], ["Ga", 0.6683, 0.3414, 0.9994], ["Ga", 0.8414, 0.6769, 0.998], ["Ga", 0.8382, 0.1748, 0.0023], ["N", 0.1705, 0.6714, 0.0152], ["N", 0.3377, 0.0031, 0.0136], ["N", 0.167, 0.1701, 0.0155], ["N", 0.337, 0.5024, 0.0128], ["N", 0.5033, 0.8384, 0.0128], ["N", 0.4993, 0.335, 0.0129], ["N", 0.673, 0.6783, 0.0121], ["N", 0.8364, 0.0056, 0.0135], ["N", 0.6697, 0.1761, 0.014], ["N", 0.837, 0.505, 0.0129], ["N", 0.0074, 0.8419, 0.0134], ["N", 0.0083, 0.3407, 0.0123], ["Ga", 0.1669, 0.6675, 0.0548], ["Ga", 0.3336, 0.0, 0.054], ["Ga", 0.1662, 0.1668, 0.0547], ["Ga", 0.3335, 0.4994, 0.0537], ["Ga", 0.5011, 0.8341, 0.0537], ["Ga", 0.4998, 0.3332, 0.0537], ["Ga", 0.6685, 0.6693, 0.0531], ["Ga", 0.8338, 0.9998, 0.0539], ["Ga", 0.6667, 0.1684, 0.0542], ["Ga", 0.8336, 0.5008, 0.0535], ["Ga", 0.001, 0.8345, 0.0536], ["Ga", 0.0021, 0.3347, 0.0537], ["N", 0.0, 0.5, 0.0673], ["N", 0.1667, 0.8333, 0.0673], ["N", 0.0, 0.0, 0.0673], ["N", 0.1667, 0.3333, 0.0673], ["N", 0.3333, 0.6667, 0.0673], ["N", 0.3333, 0.1667, 0.0673], ["N", 0.5, 0.5, 0.0673], ["N", 0.6667, 0.8333, 0.0673], ["N", 0.5, 0.0, 0.0673], ["N", 0.6667, 0.3333, 0.0673], ["N", 0.8333, 0.6667, 0.0673], ["N", 0.8333, 0.1667, 0.0673], ["Ga", 0.0, 0.5, 0.108], ["Ga", 0.1667, 0.8333, 0.108], ["Ga", 0.0, 0.0, 0.108], ["Ga", 0.1667, 0.3333, 0.108], ["Ga", 0.3333, 0.6667, 0.108], ["Ga", 0.3333, 0.1667, 0.108], ["Ga", 0.5, 0.5, 0.108], ["Ga", 0.6667, 0.8333, 0.108], ["Ga", 0.5, 0.0, 0.108], ["Ga", 0.6667, 0.3333, 0.108], ["Ga", 0.8333, 0.6667, 0.108], ["Ga", 0.8333, 0.1667, 0.108], ["N", 0.1667, 0.6667, 0.1213], ["N", 0.3333, 1.0, 0.1213], ["N", 0.1667, 0.1667, 0.1213], ["N", 0.3333, 0.5, 0.1213], ["N", 0.5, 0.8333, 0.1213], ["N", 0.5, 0.3333, 0.1213], ["N", 0.6667, 0.6667, 0.1213], ["N", 0.8333, 1.0, 0.1213], ["N", 0.6667, 0.1667, 0.1213], ["N", 0.8333, 0.5, 0.1213], ["N", 0.0, 0.8333, 0.1213], ["N", 1.0, 0.3333, 0.1213], ["Ga", 0.1667, 0.6667, 0.162], ["Ga", 0.3333, 1.0, 0.162], ["Ga", 0.1667, 0.1667, 0.162], ["Ga", 0.3333, 0.5, 0.162], ["Ga", 0.5, 0.8333, 0.162], ["Ga", 0.5, 0.3333, 0.162], ["Ga", 0.6667, 0.6667, 0.162], ["Ga", 0.8333, 1.0, 0.162], ["Ga", 0.6667, 0.1667, 0.162], ["Ga", 0.8333, 0.5, 0.162], ["Ga", 0.0, 0.8333, 0.162], ["Ga", 1.0, 0.3333, 0.162], ["N", 0.0, 0.5, 0.1753], ["N", 0.1667, 0.8333, 0.1753], ["N", 0.0, 0.0, 0.1753], ["N", 0.1667, 0.3333, 0.1753], ["N", 0.3333, 0.6667, 0.1753], ["N", 0.3333, 0.1667, 0.1753], ["N", 0.5, 0.5, 0.1753], ["N", 0.6667, 0.8333, 0.1753], ["N", 0.5, 0.0, 0.1753], ["N", 0.6667, 0.3333, 0.1753], ["N", 0.8333, 0.6667, 0.1753], ["N", 0.8333, 0.1667, 0.1753], ["Ga", 0.0, 0.5, 0.216], ["Ga", 0.1667, 0.8333, 0.216], ["Ga", 0.0, 0.0, 0.216], ["Ga", 0.1667, 0.3333, 0.216], ["Ga", 0.3333, 0.6667, 0.216], ["Ga", 0.3333, 0.1667, 0.216], ["Ga", 0.5, 0.5, 0.216], ["Ga", 0.6667, 0.8333, 0.216], ["Ga", 0.5, 0.0, 0.216], ["Ga", 0.6667, 0.3333, 0.216], ["Ga", 0.8333, 0.6667, 0.216], ["Ga", 0.8333, 0.1667, 0.216], ["N", 0.1667, 0.6667, 0.2294], ["N", 0.3333, 1.0, 0.2294], ["N", 0.1667, 0.1667, 0.2294], ["N", 0.3333, 0.5, 0.2294], ["N", 0.5, 0.8333, 0.2294], ["N", 0.5, 0.3333, 0.2294], ["N", 0.6667, 0.6667, 0.2294], ["N", 0.8333, 1.0, 0.2294], ["N", 0.6667, 0.1667, 0.2294], ["N", 0.8333, 0.5, 0.2294], ["N", 0.0, 0.8333, 0.2294], ["N", 1.0, 0.3333, 0.2294], ["H", 0.3333, 1.0, 0.2506], ["H", 0.1667, 0.1667, 0.2506], ["H", 0.3333, 0.5, 0.2506], ["H", 0.5, 0.8333, 0.2506], ["H", 0.6667, 0.6667, 0.2506], ["H", 0.6667, 0.1667, 0.2506], ["H", 0.8333, 0.5, 0.2506], ["H", 0.0, 0.8333, 0.2506], ["H", 1.0, 0.3333, 0.2506], ["O", 0.6625, 0.7397, 0.7644], ["O", 0.7925, 0.6807, 0.6202], ["Y", 0.3629, 0.21, 0.8934], ["O", 0.5384, 0.521, 0.963], ["O", 0.0653, 0.9294, 0.6711], ["Y", 0.8864, 0.5851, 0.8109], ["P", 0.0371, 0.2534, 0.7445], ["O", 0.0445, 0.5449, 0.9621], ["O", 0.3564, 0.207, 0.7623], ["O", 0.8297, 0.6472, 0.7701], ["Y", 0.8749, 0.5608, 0.9328], ["O", 0.6725, 0.338, 0.7442], ["O", 0.9488, 0.5846, 0.889], ["O", 0.9299, 0.1649, 0.7237], ["P", 0.6395, 0.1281, 0.6791], ["Y", 0.7141, 0.026, 0.8341], ["P", 0.3807, 0.9821, 0.8415], ["P", 0.711, 0.7259, 0.6389], ["O", 0.0124, 0.0407, 0.9623], ["O", 0.4326, 0.4478, 0.6172], ["O", 0.3188, 0.4521, 0.6617], ["O", 0.671, 0.5196, 0.9203], ["O", 0.7945, 0.6996, 0.8308], ["O", 0.19, 0.2965, 0.9618], ["O", 0.1227, 0.632, 0.7237], ["O", 0.0896, 0.7114, 0.7875], ["P", 0.0587, 0.6604, 0.6431], ["O", 0.1025, 0.6657, 0.8361], ["Y", 0.4639, 0.6497, 0.7922], ["O", 0.4179, 0.8549, 0.7128], ["O", 0.3684, 0.1443, 0.6226], ["O", 0.3099, 0.7117, 0.806], ["O", 0.9288, 0.634, 0.659], ["O", 0.8397, 0.3731, 0.7923], ["P", 0.1432, 0.5188, 0.7124], ["O", 0.0115, 0.0, 0.6236], ["O", 0.805, 0.9088, 0.8571], ["O", 0.8107, 0.1765, 0.9643], ["O", 0.0992, 0.7712, 0.6196], ["O", 0.6543, 0.0009, 0.6758], ["O", 0.5559, 0.7271, 0.7077], ["P", 0.1945, 0.7446, 0.8103], ["O", 0.2631, 0.9076, 0.8175], ["Y", 0.5744, 0.2034, 0.7813], ["P", 0.32, 0.4722, 0.631], ["P", 0.1603, 0.1495, 0.9513], ["O", 0.6542, 0.9798, 0.7347], ["O", 0.1948, 0.031, 0.7261], ["O", 0.8017, 0.3322, 0.9006], ["O", 0.9114, 0.2242, 0.8226], ["O", 0.8134, 0.4245, 0.8492], ["Y", 0.025, 0.7381, 0.6993], ["O", 0.513, 0.3378, 0.8007], ["O", 0.3711, 0.8661, 0.8601], ["O", 0.9688, 0.094, 0.6688], ["Y", 0.784, 0.9438, 0.7056], ["O", 0.4455, 0.3074, 0.9338], ["O", 0.8512, 0.5384, 0.7144], ["O", 0.6455, 0.5498, 0.7332], ["O", 0.362, 0.5874, 0.8772], ["P", 0.3691, 0.3129, 0.7907], ["O", 0.2631, 0.1108, 0.9659], ["O", 0.3482, 0.0817, 0.8565], ["O", 0.7272, 0.1182, 0.7876], ["O", 0.7729, 0.2622, 0.6758], ["P", 0.5276, 0.9933, 0.7298], ["O", 0.3088, 0.6547, 0.9635], ["P", 0.7184, 0.7674, 0.8436], ["P", 0.2563, 0.1754, 0.7363], ["O", 0.4368, 0.4078, 0.8743], ["O", 0.8448, 0.7953, 0.7269], ["O", 0.3077, 0.59, 0.7052], ["O", 0.981, 0.2695, 0.7728], ["O", 0.3193, 0.2964, 0.716], ["O", 0.4023, 0.6988, 0.7512], ["O", 0.2475, 0.2298, 0.8083], ["P", 0.4287, 0.721, 0.7212], ["O", 0.8456, 0.1833, 0.6198], ["O", 0.1328, 0.1948, 0.7521], ["O", 0.6992, 0.1189, 0.8713], ["O", 0.4229, 0.5277, 0.8307], ["O", 0.172, 0.143, 0.9202], ["O", 0.5182, 0.0542, 0.8244], ["P", 0.9008, 0.4435, 0.8744], ["O", 0.6954, 0.077, 0.9206], ["O", 0.8835, 0.6975, 0.9622], ["O", 0.6302, 0.284, 0.6203], ["O", 0.0228, 0.518, 0.6263], ["P", 0.7527, 0.6915, 0.7507], ["O", 0.5413, 0.1679, 0.9026], ["Y", 0.9664, 0.2929, 0.6526], ["O", 0.2008, 0.8098, 0.9635], ["P", 0.5753, 0.4327, 0.9437], ["O", 0.1708, 0.3532, 0.6206], ["O", 0.6106, 0.6616, 0.8658], ["O", 0.6474, 0.7959, 0.6212], ["P", 0.8653, 0.2506, 0.7952], ["O", 0.3854, 0.4415, 0.7755], ["O", 0.6145, 0.6191, 0.659], ["P", 0.676, 0.1734, 0.8978], ["Y", 0.2085, 0.6494, 0.8758], ["O", 0.1312, 0.4117, 0.7362], ["O", 0.6725, 0.3868, 0.961], ["O", 0.0642, 0.4345, 0.6882], ["P", 0.5045, 0.1455, 0.6296], ["O", 0.5164, 0.1302, 0.6616], ["O", 0.82, 0.8494, 0.6592], ["O", 0.6799, 0.912, 0.9602], ["O", 0.5033, 0.0156, 0.6181], ["P", 0.9824, 0.9768, 0.6547], ["P", 0.6807, 0.0471, 0.9527], ["P", 0.7001, 0.4431, 0.7216], ["O", 0.4609, 0.0166, 0.7542], ["P", 0.4494, 0.5386, 0.8615], ["O", 0.6319, 0.7979, 0.8215], ["P", 0.1904, 0.6748, 0.952], ["Y", 0.4779, 0.4861, 0.6939], ["O", 0.6033, 0.3853, 0.6966], ["O", 0.0272, 0.4264, 0.8718], ["O", 0.5433, 0.0367, 0.9625], ["O", 0.3363, 0.6129, 0.6211], ["O", 0.5636, 0.1141, 0.7082], ["O", 0.1726, 0.709, 0.6648], ["O", 0.1841, 0.6756, 0.9209]]}, "definitions": "The barrier for holes is the channel's valence edge less the insulator's, and that for electrons is the insulator's conduction edge less the channel's. By our own rule, the glass's valence edge passes over one filled level for every 20 anions, which in oxides usually puts it 0.2 to 0.7 eV under the highest, and with nitrogen can put it further. Its conduction edge passes over up to as many empty levels that are spread over fewer than ten atoms.", "run_times": ["r²SCAN and HSE06 on the channel's crystal (4 atoms): 11 s on 16 vCPUs (Intel Xeon).", "melt, quench and vibrations of the glass with PET-MAD, 6 runs (109 atoms): 1,951 to 2,861 s each on 4 vCPUs (AMD EPYC).", "r²SCAN relaxation of the glass in the DFT code, 6 runs (109 atoms): 300 to 1,127 s each on 16 vCPUs (AMD EPYC, Intel Xeon).", "levels of the glass in the DFT code, once with HSE06 and twice with dielectric-dependent PBE0, 6 runs (109 atoms): 216 to 643 s each on 16 vCPUs (AMD EPYC, Intel Xeon).", "melt and quench of the insulator on the channel with PET-MAD, 10 runs (292 atoms): 1,308 to 1,960 s each on 16 vCPUs (AMD EPYC).", "r²SCAN relaxation of the stack in the DFT code, 10 runs (382 atoms): 491 to 900 s each on 16 vCPUs (AMD EPYC, Intel Xeon)."]}